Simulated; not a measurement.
{"formula": "RbB3H8", "space_group": "Cmcm", "property": "relaxed structure and formation energy", "method": {"name": "r²SCAN", "program": "dft", "known_error": "On compounds other than oxides and halides in our tests, it missed measured formation enthalpies by 0.06 eV per atom and volumes by 1.6% on average. Its competing phases and elements may have used any of our builds. Put on one zero, their energies agreed within 0.13 meV per atom in nine of ten, but about one magnetic run in fifty ended in another state."}, "notes": ["The hull is built from a list of measured and predicted phases of these elements, in the same method. Most of those were relaxed by a learned potential and then loosely by DFT, which in a few left the potential's cell as it was.", "The formation energy leaves out zero-point energy, which matters with so much hydrogen.", "A label such as B1 counts that element's sites, in the structure's order.", "The formation energy is relative to bcc Rb, α-rhombohedral B and H₂ molecules.", "The gap in r²SCAN is typically 20 to 30% too narrow, by our tests."], "values": {"formation_energy_eV_per_atom": -0.268, "energy_above_hull_meV_per_atom": 49, "cohesive_energy_eV_per_atom": 3.44, "band_gap_eV": 6.29, "gap_is_direct": true, "least_direct_gap_eV": 6.29, "density_g_per_cm3": 1.68, "volume_Å3_per_atom": 10.4, "magnetic_order": "none", "dimensions_of_bonding": 3, "is_polar": false, "nearest_neighbours_Å": {"B–H": 1.2, "Rb–H": 2.89}, "neighbours": {"Rb": "18 H at 2.89 to 3.20 Å", "B1": "4 H (2 at 1.20 and 2 at 1.47 Å) and 2 B at 1.77 Å (B–B–B 61°)", "B2": "3 H (2 at 1.21 and 1 at 1.26 Å) and 2 B at 1.77 and 1.80 Å (B–B–B 59°)", "H1": "2 B at 1.26 and 1.47 Å (81° apart) and 1 Rb at 3.17 Å", "H2": "1 B at 1.20 Å and 2 Rb at 2.89 and 3.01 Å", "H3": "1 B at 1.21 Å and 3 Rb (1 at 3.07 and 2 at 3.20 Å)"}, "shortest_distances_of_other_pairs_Å": {"Rb–B": 3.33}, "lowest_mixture_of_other_formulas": [{"formula": "Rb2B12H12", "space_group": "Fm-3", "share_of_atoms": 0.433, "formation_energy_eV_per_atom": -0.417, "structure_is_from": "the Materials Project"}, {"formula": "RbBH4", "space_group": "P4_2/nmc", "share_of_atoms": 0.3, "formation_energy_eV_per_atom": -0.454, "structure_is_by_analogy": true}, {"formula": "H2", "share_of_atoms": 0.267}], "energy_above_that_mixture_meV_per_atom": 49}, "structure": {"cell": {"a": 7.184, "b": 8.253, "c": 8.417}, "sites": [["Rb", "4c", 0, 0.1746, 0.25], ["B", "4c", 0, 0.5975, 0.25], ["B", "8f", 0, 0.2175, 0.643], ["H", "8f", 0, 0.3567, 0.5812], ["H", "8g", 0.1404, 0.5182, 0.25], ["H", "16h", 0.142, 0.1575, 0.5941]], "relaxed_in": "r²SCAN", "before_relaxation": {"source": "a guess, made by putting other elements into another crystal's structure, and relaxing or resizing it with learned potentials", "space_group": "P2_1/m", "cell": {"a": 5.478, "b": 8.445, "c": 5.729, "beta": 94.63}, "sites": [["Rb", "2e", 0.1913, 0.25, 0.3756], ["B", "2e", 0.5961, 0.25, 0.9305], ["B", "4f", 0.2295, 0.6431, 0.2635], ["H", "2e", 0.3776, 0.25, 0.8886], ["H", "2e", 0.6646, 0.25, 0.1357], ["H", "4f", 0.0275, 0.5939, 0.2043], ["H", "4f", 0.3212, 0.5947, 0.4485], ["H", "4f", 0.3592, 0.5819, 0.1154]]}}, "notes_on_the_results": {"notes": ["DFT reaches this structure both by itself and after a learned potential has taken the relaxation's first steps. No distortion of lower symmetry was looked for, except any that an order of spins or orbitals brings, so the crystal may be unstable against one.", "The crystal's relaxation began in space group P2_1/m with 24 atoms in the primitive cell, and ended within 0.03 Å of the higher symmetry of space group Cmcm.", "Through its 4 H, B1 shares corners with 2 B (B–H–B 81°). Through its 3 H, B2 shares a corner with 1 B (B–H–B 81°). That count leaves out Rb.", "Another structure of this formula, one built by analogy with a form of KB₃H₈, in space group P2_1/m, is level with the crystal, and has nearly the same volume.", "The relaxed crystal is itself among the listed phases, one built by analogy with a form of KB₃H₈.", "No moments survive from a start with parallel spins.", "The band gap is direct, at the zone-boundary point k = (0, 1, 0). Here k is in the reciprocal axes of the conventional cell."]}, "run_times": {"relaxation_and_ground_state": ["The learned potential PET-MAD, first guess at the structure, which DFT may not use (24 atoms): 15 s on 4 vCPUs (Intel Xeon).", "r²SCAN single point, 2 runs (24 atoms, spin-polarised): 14 s (40 k-points) and 14 s (36 k-points) on 4 vCPUs (Intel Xeon).", "r²SCAN relaxation, 4 runs (24 atoms): from 4 s (40 k-points, 6 steps) to 9 s (168 k-points, 2 steps) on 16 vCPUs, summing to 23 s.", "r²SCAN single point with band energies, 2 runs (24 atoms, 40 k-points): 5 s (bands at 27 k-points) and 10 s (bands at 95 k-points) on 16 vCPUs (Intel Xeon).", "r²SCAN single point with band energies (24 atoms, 40 k-points, bands at 10 k-points): 10 s on 4 vCPUs (Intel Xeon).", "Together these used 14 vCPU-minutes."]}}